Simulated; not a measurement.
{"formula": "C13H9NOS", "space_group": "P2_1", "property": "band gap", "method": {"name": "HSE06, without phonons or spin–orbit coupling, but for the values that name the coupling", "program": "dft", "known_error": ""}, "notes": ["HSE06's band edges were sought on its k-mesh, at points where the ground state's bands lie at or near their edges, and where its own levels pointed to a narrower gap. So a place that symmetry doesn't fix is usually taken from those bands, and is only rough.", "Coordinates of k are in the reciprocal axes of the conventional cell."], "structure": {"cell": {"a": 3.817, "b": 12.345, "c": 10.344, "beta": 94.8}, "sites": [["C", "2a", 0.0728, 0, 0.3268], ["C", "2a", 0.0813, 0.2023, 0.2856], ["C", "2a", 0.0732, 0.8086, 0.3718], ["C", "2a", 0.1057, 0.3973, 0.2584], ["C", "2a", 0.0985, 0.8881, 0.8595], ["C", "2a", 0.123, 0.6943, 0.8335], ["C", "2a", 0.1338, 0.2932, 0.7452], ["C", "2a", 0.1311, 0.4754, 0.7885], ["C", "2a", 0.1723, 0.9123, 0.4071], ["C", "2a", 0.1933, 0.3051, 0.329], ["C", "2a", 0.192, 0.109, 0.3674], ["C", "2a", 0.2111, 0.7878, 0.9056], ["C", "2a", 0.2532, 0.1825, 0.7875], ["H", "2a", 0.1354, 0.159, 0.8764], ["H", "2a", 0.1522, 0.7397, 0.4323], ["H", "2a", 0.1713, 0.9595, 0.9166], ["H", "2a", 0.1978, 0.4758, 0.2942], ["H", "2a", 0.1867, 0.1229, 0.7118], ["H", "2a", 0.3278, 0.93, 0.497], ["H", "2a", 0.3524, 0.3082, 0.4204], ["H", "2a", 0.3739, 0.7832, 0.9966], ["H", "2a", 0.5376, 0.1816, 0.8101], ["O", "2a", 0.3844, 0.1211, 0.4683], ["N", "2a", 0.2335, 0.3755, 0.8236], ["S", "2a", 0.2804, 0.5729, 0.9018]], "relaxed_in": "r²SCAN+rVV10", "starting_structure": "a measured one from the Crystallography Open Database"}, "values": {"band_gap_eV": 3.29, "gap_type": "indirect", "valence_top_at": "near k = (0.24, 0, 0.01)", "conduction_bottom_at": "near k = (0.48, 0.33, 0.07)", "least_direct_gap_eV": 3.34, "least_direct_gap_at": "near k = (0.24, 0, 0.01)", "band_gap_with_spin_orbit_eV": 3.29}, "ground_state": {"method": "r²SCAN+rVV10", "program": "dft", "energy_above_hull_meV_per_atom": 198, "band_gap_eV": 2.61, "magnetic_order": "none"}, "notes_on_the_results": {"notes": ["Spin–orbit coupling doesn't change the gap in r²SCAN on this structure, and so is taken not to change HSE06's."]}, "run_times": {"this_property": ["HSE06 single point with band energies (50 atoms, 20 k-points, bands at 9 k-points): 56 s on 32 vCPUs (Intel Xeon).", "r²SCAN single point (50 atoms, 20 k-points): 26 s on 4 vCPUs (Intel Xeon).", "r²SCAN single point (50 atoms, 80 k-points): 33 s on 16 vCPUs (Intel Xeon).", "r²SCAN single point with band energies, 3 runs (50 atoms, 20 k-points): from 9 s (bands at 11 k-points) to 47 s (bands at 73 k-points) on 16 vCPUs, summing to 74 s.", "r²SCAN+SOC single point with band energies (50 atoms, 20 k-points, with a search for the band edges over many further k-points): 2.2 min on 16 vCPUs (Intel Xeon).", "Together these used 95 vCPU-minutes.", "Of these, the runs added for a study of the band edges with spin–orbit coupling (methods run: r²SCAN, r²SCAN+SOC) used 65 vCPU-minutes.", "A calculation may also rest on runs that weren't added for it."]}}